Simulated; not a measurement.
{"formula": "NaTi2(AsO4)3", "space_group": "R-3c", "property": "dielectric response", "method": {"name": "r²SCAN perturbation theory, at 0 K", "program": "dft", "known_error": "In our tests against measurements, in r²SCAN, electronic permittivities under 5, in transition metals' compounds, were typically 10% off (4 crystals), and static ones under 20 were 4% off (85, mostly measured at room temperature)."}, "notes": ["The indices and the reflectance, at normal incidence, hold well below the gap and above the vibrations, and the polarisability is by Clausius and Mossotti's relation. A single permittivity is a mean over directions, and the single index and the reflectance follow from the mean electronic permittivity. The principal indices are listed lowest first, and the birefringence is their spread.", "Tensors have x along a and y in the plane of a and b, and a Born tensor is that of the atom at its site's listed position, with a row for each direction of the field. An element's sites are numbered in the structure's order.", "The listed frequencies are harmonic, at Γ and transverse, with each degenerate set given once, and a negative one is imaginary. Stability away from Γ wasn't calculated.", "The remaining notes are on the crystal's structure and ground state.", "In a wide-gap oxide of Ti, V, Nb, Ta, Mo or W, the gap in r²SCAN is typically 0 to 15% below the measured edge of absorption, by our tests."], "caution": "Some of these results are doubtful; see the notes after them.", "values": {"static_permittivity": 15.5, "electronic_permittivity": 3.66, "ionic_permittivity": 11.9, "refractive_index": 1.91, "principal_refractive_indices": [1.886, 1.924, 1.925], "birefringence": 0.038, "reflectance_below_the_gap": 0.098, "electronic_polarisability_Å3_per_formula_unit": 28.3, "static_permittivity_tensor": [[16.3, 0, 0], [0, 16.3, 0], [0, 0, 14.0]], "electronic_permittivity_tensor": [[3.7, 0, 0], [0, 3.7, 0], [0, 0, 3.56]], "born_charges_e": [{"site": "Na", "mean": 1.17, "tensor": [[1.05, 0.05, 0], [-0.05, 1.05, 0], [0, 0, 1.42]]}, {"site": "Ti", "mean": 6.27, "tensor": [[6.3, -0.1, 0], [0.1, 6.3, 0], [0, 0, 6.21]]}, {"site": "As", "mean": 4.49, "tensor": [[5.07, 0, 0], [0, 4.33, -0.16], [0, -1.36, 4.08]]}, {"site": "O1", "mean": -2.22, "tensor": [[-1.57, 0.85, 0.78], [0.88, -2.65, -1.47], [0.66, -1.43, -2.45]]}, {"site": "O2", "mean": -2.31, "tensor": [[-1.51, 0.88, 0.42], [0.97, -3.53, -1.06], [0.63, -1.27, -1.9]]}], "infrared_active_frequencies_cm-1": [70, 115, 119, 128, 144, 153, 207, 221, 238, 248, 265, 267, 294, 303, 303, 338, 376, 401, 413, 446, 514, 792, 816, 820, 821, 939, 1014], "permittivity_that_each_adds": [0.11, 0.07, 0.04, 0.47, 0.01, 0.87, 0.13, 1.33, 0.1, 2.0, 0.64, 2.32, 0.27, 0.76, 0.35, 0.01, 0.25, 0.45, 0.19, 0.2, 0.0, 0.64, 0.17, 0.31, 0.15, 0.02, 0.02], "other_optical_frequencies_cm-1": [-21, 43, 127, 133, 135, 136, 138, 150, 151, 177, 184, 201, 240, 242, 248, 268, 280, 305, 318, 325, 344, 349, 352, 366, 370, 378, 397, 398, 447, 453, 459, 480, 540, 791, 814, 823, 827, 845, 947, 950, 979, 1009, 1016], "highest_polar_longitudinal_frequency_cm-1": 1041}, "structure": {"cell": {"a": 8.889, "c": 22.172}, "sites": [["Na", "6b", 0, 0, 0], ["Ti", "12c", 0, 0, 0.1422], ["As", "18e", 0.2872, 0, 0.25], ["O", "36f", 0.0191, 0.1899, 0.1879], ["O", "36f", 0.0274, 0.1826, 0.9156]], "relaxed_in": "r²SCAN", "starting_structure": "a calculated one from the Materials Project"}, "ground_state": {"method": "r²SCAN", "program": "dft", "energy_above_hull_meV_per_atom": 0, "magnetic_order": "none"}, "notes_on_the_results": {"notes": ["The k-mesh may be coarse for the vibrations. It wasn't refined further, since a small error in their forces would change the static permittivity by under 4%.", "Of the 11.9 that the ions add to the mean permittivity, 2.32 comes from the vibration at 267 cm⁻¹ (kinetic energy 70% O, 16% As and 13% Ti), 2.00 from that at 248 cm⁻¹ (52% O, 31% Ti and 17% As) and 1.33 from that at 221 cm⁻¹ (64% O and 27% As).", "The lowest optical vibration's kinetic energy is 100% O, and the highest one's 88% O and 11% As.", "The lowest frequency is too near zero to tell whether the crystal would distort, since for such a vibration a real one under 32 cm⁻¹ can't be told from an imaginary one.", "By site, the lowest vibration's kinetic energy is 67% O2 and 33% O1.", "The structure's symmetry forbids piezoelectricity."]}, "run_times": {"this_property": ["r²SCAN DFPT Γ-point phonons, permittivity and Born charges with their ground state (36 atoms, 25 k-points, further k-points of its own for the field's response): 2.5 min on 16 vCPUs (Intel Xeon)."]}}